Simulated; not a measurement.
{"formula": "CaCuSb", "space_group": "P6_3/mmc", "property": "relaxed structure and formation energy", "method": {"name": "r²SCAN", "program": "dft", "known_error": "On compounds other than oxides and halides in our tests, it missed measured formation enthalpies by 0.06 eV per atom and volumes by 1.6% on average."}, "notes": ["A learned potential took the relaxation's first steps, and DFT finished it. No distortion of lower symmetry was looked for, except any that an order of spins or orbitals brings, so the crystal may be unstable against one.", "The hull is built from a list of measured and predicted phases of these elements, in the same method. Most of those were relaxed by a learned potential and then loosely by DFT, which in a few left the potential's cell as it was.", "In our tests the cohesive energies of 22 transition metals missed by 0.4 eV per atom on average, and a compound carries its elements' errors in proportion.", "The formation energy is relative to fcc Ca, fcc Cu and rhombohedral Sb.", "The relaxed crystal is itself among the listed phases, one from the Materials Project."], "caution": "Some of these results are doubtful; see the notes after them.", "structure": {"cell": {"a": 4.431, "c": 8.24}, "sites": [["Ca", "2a", 0, 0, 0], ["Cu", "2c", "1/3", "2/3", 0.25], ["Sb", "2d", "1/3", "2/3", 0.75]], "relaxed_in": "r²SCAN", "before_relaxation": {"source": "a measured one from the Crystallography Open Database", "space_group": "P6_3/mmc", "cell": {"a": 4.451, "c": 8.146}, "sites": [["Ca", "2a", 0, 0, 0], ["Cu", "2c", "1/3", "2/3", 0.25], ["Sb", "2d", "1/3", "2/3", 0.75]]}}, "values": {"formation_energy_eV_per_atom": -0.791, "energy_above_hull_meV_per_atom": 0, "cohesive_energy_eV_per_atom": 3.63, "band_gap_eV": 0.0, "states_at_fermi_level_per_eV_per_atom": 0.02, "unenhanced_sommerfeld_coefficient_mJ_per_K2_per_mol_of_atoms": 0.06, "density_g_per_cm3": 5.34, "volume_Å3_per_atom": 23.35, "magnetic_order": "none", "formation_energy_with_spin_orbit_eV_per_atom": -0.79, "band_gap_with_spin_orbit_eV": 0.0, "states_at_fermi_level_with_spin_orbit_per_eV_per_atom": null, "dimensions_of_bonding": 3, "is_polar": false, "nearest_neighbours_Å": {"Cu–Sb": 2.56, "Ca–Cu": 3.28}, "neighbours": {"Ca": "6 Cu at 3.28 Å and 6 Sb at 3.28 Å", "Cu": "3 Sb at 2.56 Å and 6 Ca at 3.28 Å", "Sb": "3 Cu at 2.56 Å and 6 Ca at 3.28 Å"}, "lowest_mixture_of_other_formulas": [{"formula": "CaSb", "space_group": "P-62m", "share_of_atoms": 0.667, "formation_energy_eV_per_atom": -1.098, "structure_is_by_analogy": true}, {"formula": "Cu", "share_of_atoms": 0.333}], "energy_above_that_mixture_meV_per_atom": -59}, "measured": ["Measured at an unlisted temperature: a = 4.451 Å and c = 8.146 Å (Iandelli, Revue de Chimie Minerale 24, 28, 1987; COD 1540131). The relaxed volume is 0.2% larger.", "Measured: volume 23.29 Å³/atom (diffraction)."], "notes_on_the_results": {"notes": ["The values with spin–orbit coupling rest on a further run, with no atom moved. All the others leave it out. The states vary steeply with energy near the Fermi level, so their average can be far from the density at that level itself.", "The states at the Fermi level are averaged over about 0.1 eV. Its bands overlap so little that this average may be what gives it most of them, so they and the Sommerfeld coefficient are only rough.", "Learned potentials relaxed some other structures of this formula and put them higher, and DFT didn't calculate them. The nearest is in space group F-43m, and is estimated to lie about 80 meV per atom higher.", "No lower state came from starting with parallel spins.", "Any gap is under 0.05 eV, as the valence and conduction bands touch or nearly do.", "With spin–orbit coupling it has no gap, as the valence and conduction bands overlap by at least 0.15 eV. Without it there is none, as they touch.", "Its bands, in r²SCAN, touch or overlap only slightly, and that functional can close a real gap."]}, "run_times": {"relaxation_and_ground_state": ["r²SCAN single point, 5 runs (6 atoms): from 5 s (75 k-points, spin-polarised) to 12 s (320 k-points, spin-polarised, light settings) on 4 vCPUs, summing to 38 s.", "r²SCAN relaxation (6 atoms, 405 k-points, 3 steps): 10 s on 4 vCPUs (AMD EPYC).", "r²SCAN single point with band energies, 2 runs (6 atoms, 405 k-points): 5 s (bands at 33 k-points) and 34 s (bands at 148 k-points) on 4 vCPUs.", "r²SCAN single point with band energies (6 atoms, 405 k-points, bands at 417 k-points): 16 s on 16 vCPUs (Intel Xeon).", "r²SCAN single point with density of states (6 atoms, 196 k-points, 1,568-point k-mesh for the density of states): 18 s on 4 vCPUs (Intel Xeon).", "r²SCAN+SOC single point with density of states (6 atoms, 196 k-points, 1,568-point k-mesh for the density of states): 20 s on 16 vCPUs (AMD EPYC).", "r²SCAN+SOC single point with band energies (6 atoms, 196 k-points, bands at 10 k-points): 83 s on 4 vCPUs (AMD EPYC).", "Together these used 22 vCPU-minutes."]}}